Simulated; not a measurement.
{"material": "Zr₃Au on GaN(000-1)", "family": "contacts to nitride semiconductors", "design": {"semiconductor": "GaN", "face": "(000-1)", "contact": "Zr3Au"}, "name": "Zr₃Au on GaN(000-1)", "semiconductor": "GaN", "semiconductor_face": "(000-1)", "contact": "Zr3Au", "contact_structure": "relaxed from COD 1510331", "contact_space_group": "Pm-3n", "spin": "none, so any magnetic order is left out", "terminating_element": null, "segregated_element": null, "method": "Periodic cells of alternating semiconductor and contact, each with two interfaces and its own orientation of the contact, which takes the strain. The learned potential PET-MAD chose each cell's endings and arrangement. Our DFT code then relaxed all but the semiconductor's middle in r²SCAN (PAW, 480 eV). A barrier joins r²SCAN's Fermi level to the bulk's HSE06 band edges through the electrostatic potential in that middle, with spin–orbit coupling in the valence edge. It is the named face's, and the interface energy is the mean of that face's and the opposite one's. The interface energy is against the bulk semiconductor and the strained contact, whose strain energy is the learned potential's, at the chemical potentials given, which are in the middle of any range that is left free, and against the pure element for any added atoms. That with no reservoir has each cell at the potentials that favour it least, of those that the two crystals allow. A relaxation has settled once its forces are under 0.12 eV/Å and the next step promises under 0.03 eV, or once they are under 0.35 eV/Å and two steps have gained under 0.03 eV.", "check_against_measurements": {"summary": "This method failed its comparison with measurements on such contacts. Against published electron barriers of 13 contacts on GaN and AlN, it was 1.16 eV off (root mean square), though studies of n-type and p-type layers differ by more than that among themselves. Within one study, the difference between two contacts was 1.00 eV off, which is worse than the 0.42 eV of predicting none. AlGaN₂, BN, most compounds and interface energies are unchecked. That comparison came before the search was made to favour stoichiometric faces, and a rerun of most of its cases was still worse than predicting none. The calculated gaps of GaN and AlN are 3.15 and 5.61 eV, against a measured 3.43 (Liu et al., MRS Proceedings) and 6.02 (Physical Review B 82, 075208, 2010). So these values are this method's, and aren't known to be a real contact's.", "properties": {}}, "notes": ["on this polar face the barrier is rough, as the potential's slope in the semiconductor's middle is followed in a straight line to the face", "every interface is clean and at 0 K; the search lets the outer 3 to 4 Å of each crystal mix, which for a reactive metal can take up most or all of the contact, as that may be only 11 Å thick", "the search is short and can miss the lowest arrangement, and the barriers have no image lowering or band bending", "the k-mesh is shifted to leave out the zone's centre, so states at a band's very edge aren't sampled; a negative barrier means that the Fermi level lies in the band, and its size is rough", "VASP supplied the band edges' small steps from the k-mesh to the true extrema, and the spin–orbit shift", "in choosing the cells, any more or less N than a stoichiometric face has was priced at whichever end of the semiconductor's range of chemical potentials favours it least", "the search could add or remove outer atoms, so the element that meets the contact needn't be the one that usually ends this face"], "caution": "Some of these results are doubtful; see the notes after them.", "electron_barrier_eV": 0.42, "hole_barrier_eV": 2.73, "hse06_band_gap_eV": 3.15, "interface_energy_J_per_m2": -0.95, "interface_energy_with_no_reservoir_J_per_m2": -0.27, "values_are": "means over the cells", "cells_without_a_result": 0, "barrier_standard_error_eV": 0.27, "barrier_standard_error_is": "from the 0.27 eV by which such a contact's cells usually scatter", "chemical_potentials_against_the_elements_eV": {"Ga": -0.65, "N": -0.65, "Zr": -0.26, "Au": -0.77}, "cells": [{"contact_face": "(210)", "contact_strains_percent": [3.5, 0.3], "area_angstrom2": 70.4, "formula": "Au11Ga73N81Zr36", "electron_barrier_eV": 0.42, "hole_barrier_eV": 2.73, "interface_energy_J_per_m2": -0.95, "rough_electron_barrier_at_the_opposite_face_eV": 0.9, "k_mesh": [6, 2, 1], "largest_force_eV_per_angstrom": 0.108, "relaxation_settled": true, "thickest_mixed_layer_angstrom": 2.8, "contact_atoms": 47, "contact_atoms_over_3.6_angstrom_from_the_semiconductors": 23, "structure_from_the_learned_potential": {"lattice_angstrom": [[4.783, 2.761, 0.0], [-6.377, 11.045, 0.0], [-1.916, 2.191, 39.061]], "species": ["Zr", "Zr", "Au", "Zr", "Zr", "Au", "N", "N", "Zr", "Au", "N", "Zr", "Zr", "Zr", "Zr", "Zr", "Zr", "N", "N", "N", "N", "N", "N", "Ga", "Ga", "N", "Ga", "Ga", "Ga", "Ga", "Ga", "N", "N", "N", "N", "N", "N", "N", "Ga", "Ga", "Ga", "Ga", "Ga", "Ga", "Ga", "Ga", "N", "N", "N", "N", "N", "Ga", "N", "N", "N", "Ga", "Ga", "Ga", "Ga", "Ga", "Ga", "Ga", "Ga", "Ga", "N", "N", "N", "N", "N", "N", "N", "N", "Ga", "Ga", "Ga", "Ga", "Ga", "Ga", "Ga", "Ga", "N", "N", "N", "N", "N", "N", "N", "N", "Ga", "Ga", "Ga", "Ga", "Ga", "Ga", "Ga", "Ga", "N", "N", "N", "N", "N", "N", "N", "N", "Ga", "Ga", "Ga", "Ga", "Ga", "Ga", "Ga", "Ga", "N", "N", "N", "N", "N", "N", "N", "N", "Ga", "Ga", "Ga", "Ga", "Ga", "Ga", "Ga", "Ga", "N", "N", "N", "N", "N", "N", "N", "N", "Ga", "Ga", "Ga", "Ga", "Ga", "Ga", "Ga", "Ga", "N", "N", "N", "N", "N", "N", "N", "N", "Ga", "Ga", "Ga", "Ga", "Ga", "Ga", "Ga", "Zr", "N", "N", "N", "N", "N", "N", "N", "N", "Zr", "Zr", "Zr", "Zr", "Zr", "Au", "Ga", "Au", "Zr", "Zr", "Au", "Zr", "Zr", "Zr", "Zr", "Au", "Zr", "Zr", "Au", "Zr", "Zr", "Zr", "Zr", "Au", "Zr", "Zr", "Au", "Zr", "Zr", "Zr", "Zr", "Au", "Zr"], "cartesian_positions_angstrom": [[2.038, 7.545, -17.001], [-0.418, 6.144, -16.906], [-2.267, 12.62, -16.73], [2.599, 4.191, -16.502], [-1.428, 9.881, -16.24], [-0.191, 3.485, -15.847], [-4.776, 11.704, -14.808], [-2.696, 9.302, -14.732], [-3.117, 7.268, -14.837], [0.225, 7.503, -14.728], [-0.323, 10.716, -14.633], [-4.607, 9.888, -13.755], [0.012, 1.633, -13.647], [-3.227, 12.702, -13.71], [1.454, 4.6, -13.549], [-1.738, 4.561, -13.672], [-1.389, 9.786, -13.127], [-3.014, 6.029, -12.834], [-6.36, 10.836, -12.695], [1.601, 2.686, -12.706], [-3.082, 10.915, -12.59], [3.115, 5.481, -12.677], [-0.17, 5.432, -12.536], [-1.235, 7.092, -12.688], [1.57, 8.36, -10.781], [0.019, 9.26, -10.072], [-1.597, 13.76, -10.705], [-3.163, 11.035, -10.625], [1.605, 2.72, -10.689], [-1.602, 2.757, -10.697], [0.009, 5.475, -10.583], [-1.602, 6.393, -9.991], [1.592, 6.492, -10.123], [3.185, 3.672, -10.097], [-4.79, 11.936, -10.08], [-1.589, 11.968, -10.018], [-3.195, 9.187, -10.026], [0.011, 3.627, -10.055], [0.006, 11.13, -10.909], [-1.576, 8.269, -10.504], [1.596, 6.464, -8.116], [1.592, 0.908, -8.098], [3.19, 3.672, -8.111], [-1.588, 11.962, -8.082], [0.006, 3.656, -8.082], [-3.202, 9.199, -8.063], [-0.003, 11.047, -7.437], [-1.583, 8.285, -7.473], [0.016, 5.509, -7.482], [3.177, 5.518, -7.487], [1.583, 8.279, -7.451], [-1.601, 6.425, -8.037], [1.603, 2.749, -7.476], [4.779, 2.764, -7.467], [-3.192, 11.043, -7.462], [0.014, 9.232, -8.089], [-4.784, 8.286, -5.488], [-3.189, 11.047, -5.501], [-3.193, 5.52, -5.492], [-1.59, 8.287, -5.503], [-1.597, 2.76, -5.514], [0.008, 5.518, -5.508], [-0.0, 0.004, -5.505], [1.598, 2.758, -5.508], [-1.598, 11.97, -4.872], [-4.784, 11.966, -4.874], [-0.0, 9.204, -4.869], [-3.185, 9.205, -4.874], [1.596, 6.438, -4.876], [-1.591, 6.44, -4.882], [3.187, 3.684, -4.878], [-0.001, 3.676, -4.883], [-1.594, 11.965, -2.917], [-4.783, 11.965, -2.917], [0.0, 9.204, -2.917], [-3.188, 9.204, -2.917], [1.594, 6.443, -2.917], [-1.594, 6.443, -2.917], [3.188, 3.682, -2.917], [0.0, 3.682, -2.917], [-4.783, 8.284, -2.277], [-3.188, 11.045, -2.277], [-3.188, 5.522, -2.277], [-1.594, 8.284, -2.277], [-1.594, 2.761, -2.277], [0.0, 5.522, -2.277], [0.0, 0.0, -2.277], [1.594, 2.761, -2.277], [-4.783, 8.284, -0.32], [-3.188, 11.045, -0.32], [-3.188, 5.522, -0.32], [-1.594, 8.284, -0.32], [-1.594, 2.761, -0.32], [0.0, 5.522, -0.32], [0.0, 0.0, -0.32], [1.594, 2.761, -0.32], [-1.594, 11.965, 0.32], [-4.783, 11.965, 0.32], [0.0, 9.204, 0.32], [-3.188, 9.204, 0.32], [1.594, 6.443, 0.32], [-1.594, 6.443, 0.32], [3.188, 3.682, 0.32], [0.0, 3.682, 0.32], [-1.594, 11.965, 2.277], [-4.783, 11.965, 2.277], [0.0, 9.204, 2.277], [-3.188, 9.204, 2.277], [1.594, 6.443, 2.277], [-1.594, 6.443, 2.277], [3.188, 3.682, 2.277], [0.0, 3.682, 2.277], [-4.783, 8.284, 2.917], [-3.188, 11.045, 2.917], [-3.188, 5.522, 2.917], [-1.594, 8.284, 2.917], [-1.594, 2.761, 2.917], [0.0, 5.522, 2.917], [0.0, 0.0, 2.917], [1.594, 2.761, 2.917], [-4.773, 8.283, 4.848], [-3.183, 11.044, 4.844], [-3.185, 5.517, 4.861], [-1.59, 8.287, 4.848], [-1.601, 2.768, 4.862], [0.003, 5.523, 4.869], [-0.006, 0.01, 4.853], [1.588, 2.773, 4.859], [-1.588, 11.967, 5.487], [-4.774, 11.968, 5.489], [0.002, 9.203, 5.509], [-3.183, 9.204, 5.513], [1.593, 6.444, 5.551], [-1.595, 6.453, 5.513], [3.181, 3.69, 5.527], [-0.012, 3.68, 5.539], [-1.574, 11.965, 7.401], [-4.756, 11.966, 7.404], [-1.598, 6.476, 7.438], [0.008, 9.203, 7.434], [-3.17, 9.204, 7.44], [3.166, 3.707, 7.463], [-0.049, 3.66, 7.483], [1.597, 6.44, 7.502], [-6.359, 11.054, 8.027], [-0.04, 5.518, 8.108], [1.572, 2.741, 8.097], [-3.155, 11.047, 8.08], [-4.777, 8.284, 8.084], [-3.174, 5.551, 8.111], [-1.579, 8.315, 8.144], [3.163, 5.507, 8.243], [-6.334, 11.051, 9.912], [-0.131, 5.544, 10.014], [1.564, 2.646, 10.007], [-3.074, 11.043, 9.991], [0.004, 10.992, 9.992], [-3.152, 5.634, 10.035], [-1.577, 8.381, 10.089], [3.052, 5.453, 10.492], [1.339, 6.59, 10.698], [-4.684, 11.865, 10.728], [3.193, 3.39, 10.723], [-1.534, 12.036, 10.724], [0.09, 3.724, 10.778], [-3.25, 9.198, 10.76], [-1.613, 6.593, 10.84], [0.078, 9.232, 10.834], [-4.805, 10.136, 12.204], [0.139, 7.174, 12.429], [3.209, 2.021, 12.476], [-3.323, 7.439, 12.691], [0.412, 3.764, 12.925], [-1.655, 10.175, 13.016], [2.833, 5.186, 13.442], [0.497, 1.059, 14.073], [-2.12, 5.352, 14.461], [-0.702, 8.402, 14.963], [0.859, 5.724, 15.137], [2.559, 2.952, 15.238], [-3.494, 10.592, 15.104], [-1.037, 11.93, 15.118], [-0.837, 3.238, 15.967], [-3.393, 7.607, 16.142], [0.435, 1.011, 17.017], [-0.91, 6.142, 17.467], [-2.916, 12.36, 17.596], [1.444, 7.543, 17.493], [1.885, 4.11, 17.656], [-1.342, 9.549, 17.514], [-4.713, 9.888, 18.172], [-0.815, 3.24, 18.939], [-3.416, 7.649, 19.132], [1.608, 1.79, 19.968], [-0.38, 7.887, 19.885], [4.071, 3.075, 20.159], [-2.106, 10.819, 20.031], [1.235, 5.27, 20.063], [-2.062, 5.398, 20.424], [-4.712, 9.823, 21.143], [-0.654, 3.151, 22.298]]}, "structure_relaxed_in_r2scan": {"lattice_angstrom": [[4.783, 2.761, 0.0], [-6.377, 11.045, 0.0], [-1.908, 2.194, 39.119]], "species": ["Zr", "Zr", "Au", "Zr", "Zr", "Au", "N", "N", "Zr", "Au", "N", "Zr", "Zr", "Zr", "Zr", "Zr", "Zr", "N", "N", "N", "N", "N", "N", "Ga", "Ga", "N", "Ga", "Ga", "Ga", "Ga", "Ga", "N", "N", "N", "N", "N", "N", "N", "Ga", "Ga", "Ga", "Ga", "Ga", "Ga", "Ga", "Ga", "N", "N", "N", "N", "N", "Ga", "N", "N", "N", "Ga", "Ga", "Ga", "Ga", "Ga", "Ga", "Ga", "Ga", "Ga", "N", "N", "N", "N", "N", "N", "N", "N", "Ga", "Ga", "Ga", "Ga", "Ga", "Ga", "Ga", "Ga", "N", "N", "N", "N", "N", "N", "N", "N", "Ga", "Ga", "Ga", "Ga", "Ga", "Ga", "Ga", "Ga", "N", "N", "N", "N", "N", "N", "N", "N", "Ga", "Ga", "Ga", "Ga", "Ga", "Ga", "Ga", "Ga", "N", "N", "N", "N", "N", "N", "N", "N", "Ga", "Ga", "Ga", "Ga", "Ga", "Ga", "Ga", "Ga", "N", "N", "N", "N", "N", "N", "N", "N", "Ga", "Ga", "Ga", "Ga", "Ga", "Ga", "Ga", "Ga", "N", "N", "N", "N", "N", "N", "N", "N", "Ga", "Ga", "Ga", "Ga", "Ga", "Ga", "Ga", "Zr", "N", "N", "N", "N", "N", "N", "N", "N", "Zr", "Zr", "Zr", "Zr", "Zr", "Au", "Ga", "Au", "Zr", "Zr", "Au", "Zr", "Zr", "Zr", "Zr", "Au", "Zr", "Zr", "Au", "Zr", "Zr", "Zr", "Zr", "Au", "Zr", "Zr", "Au", "Zr", "Zr", "Zr", "Zr", "Au", "Zr"], "cartesian_positions_angstrom": [[2.089, 7.503, -16.989], [-0.388, 6.149, -16.954], [-2.291, 12.697, -16.784], [2.564, 4.229, -16.567], [-1.38, 10.046, -16.287], [-0.184, 3.505, -15.841], [-4.782, 11.723, -14.831], [-2.662, 9.407, -14.806], [-3.052, 7.389, -15.026], [0.261, 7.57, -14.755], [-0.242, 10.74, -14.666], [-4.607, 9.919, -13.77], [-0.022, 1.625, -13.699], [-3.267, 12.702, -13.72], [1.439, 4.605, -13.522], [-1.771, 4.592, -13.667], [-1.338, 9.792, -13.19], [-3.027, 6.004, -12.768], [-6.36, 10.824, -12.719], [1.562, 2.682, -12.702], [-3.068, 10.891, -12.596], [3.113, 5.514, -12.682], [-0.184, 5.491, -12.56], [-1.324, 7.121, -12.752], [1.57, 8.374, -10.782], [0.015, 9.257, -10.042], [-1.594, 13.752, -10.745], [-3.159, 11.025, -10.654], [1.598, 2.726, -10.708], [-1.604, 2.77, -10.715], [-0.006, 5.506, -10.617], [-1.602, 6.412, -9.981], [1.591, 6.495, -10.114], [3.189, 3.676, -10.111], [-4.79, 11.939, -10.09], [-1.595, 11.972, -10.019], [-3.198, 9.189, -10.019], [0.011, 3.65, -10.064], [-0.003, 11.114, -10.897], [-1.576, 8.28, -10.563], [1.595, 6.468, -8.132], [1.591, 0.911, -8.121], [3.193, 3.678, -8.136], [-1.593, 11.967, -8.097], [0.005, 3.668, -8.104], [-3.201, 9.198, -8.081], [-0.008, 11.051, -7.436], [-1.587, 8.288, -7.455], [0.018, 5.515, -7.47], [3.179, 5.522, -7.488], [1.586, 8.281, -7.441], [-1.599, 6.433, -8.052], [1.603, 2.755, -7.481], [4.778, 2.771, -7.465], [-3.196, 11.047, -7.458], [0.01, 9.229, -8.096], [-4.785, 8.288, -5.497], [-3.192, 11.048, -5.51], [-3.193, 5.52, -5.498], [-1.593, 8.288, -5.506], [-1.597, 2.76, -5.525], [0.007, 5.519, -5.514], [-0.002, 0.006, -5.515], [1.598, 2.759, -5.521], [-1.598, 11.972, -4.866], [-4.785, 11.969, -4.868], [-0.0, 9.207, -4.86], [-3.186, 9.208, -4.863], [1.597, 6.439, -4.867], [-1.59, 6.441, -4.87], [3.186, 3.686, -4.872], [0.0, 3.678, -4.876], [-1.594, 11.965, -2.917], [-4.783, 11.965, -2.917], [0.0, 9.204, -2.917], [-3.188, 9.204, -2.917], [1.594, 6.443, -2.917], [-1.594, 6.443, -2.917], [3.188, 3.682, -2.917], [0.0, 3.682, -2.917], [-4.783, 8.284, -2.277], [-3.188, 11.045, -2.277], [-3.188, 5.522, -2.277], [-1.594, 8.284, -2.277], [-1.594, 2.761, -2.277], [0.0, 5.522, -2.277], [0.0, 0.0, -2.277], [1.594, 2.761, -2.277], [-4.783, 8.284, -0.32], [-3.188, 11.045, -0.32], [-3.188, 5.522, -0.32], [-1.594, 8.284, -0.32], [-1.594, 2.761, -0.32], [0.0, 5.522, -0.32], [0.0, 0.0, -0.32], [1.594, 2.761, -0.32], [-1.594, 11.965, 0.32], [-4.783, 11.965, 0.32], [0.0, 9.204, 0.32], [-3.188, 9.204, 0.32], [1.594, 6.443, 0.32], [-1.594, 6.443, 0.32], [3.188, 3.682, 0.32], [0.0, 3.682, 0.32], [-1.594, 11.965, 2.277], [-4.783, 11.965, 2.277], [0.0, 9.204, 2.277], [-3.188, 9.204, 2.277], [1.594, 6.443, 2.277], [-1.594, 6.443, 2.277], [3.188, 3.682, 2.277], [0.0, 3.682, 2.277], [-4.783, 8.284, 2.917], [-3.188, 11.045, 2.917], [-3.188, 5.522, 2.917], [-1.594, 8.284, 2.917], [-1.594, 2.761, 2.917], [0.0, 5.522, 2.917], [0.0, 0.0, 2.917], [1.594, 2.761, 2.917], [-4.776, 8.279, 4.861], [-3.185, 11.04, 4.855], [-3.185, 5.511, 4.875], [-1.591, 8.281, 4.86], [-1.602, 2.764, 4.875], [0.004, 5.518, 4.883], [-0.008, 0.008, 4.867], [1.587, 2.771, 4.872], [-1.59, 11.964, 5.477], [-4.774, 11.966, 5.481], [0.002, 9.199, 5.5], [-3.182, 9.202, 5.501], [1.592, 6.44, 5.543], [-1.594, 6.447, 5.507], [3.18, 3.688, 5.52], [-0.012, 3.676, 5.531], [-1.581, 11.962, 7.41], [-4.759, 11.962, 7.413], [-1.597, 6.465, 7.452], [0.006, 9.195, 7.444], [-3.171, 9.198, 7.447], [3.166, 3.718, 7.482], [-0.057, 3.648, 7.497], [1.612, 6.427, 7.52], [-6.363, 11.05, 8.006], [-0.032, 5.512, 8.094], [1.574, 2.737, 8.079], [-3.161, 11.041, 8.068], [-4.779, 8.28, 8.057], [-3.176, 5.539, 8.098], [-1.583, 8.304, 8.126], [3.165, 5.507, 8.237], [-6.339, 11.044, 9.91], [-0.122, 5.52, 10.014], [1.56, 2.648, 10.006], [-3.092, 11.017, 10.008], [-0.011, 11.001, 9.989], [-3.164, 5.623, 10.043], [-1.584, 8.364, 10.104], [3.058, 5.444, 10.653], [1.334, 6.584, 10.707], [-4.702, 11.851, 10.712], [3.189, 3.379, 10.704], [-1.543, 12.03, 10.686], [0.112, 3.721, 10.785], [-3.26, 9.178, 10.732], [-1.61, 6.567, 10.812], [0.064, 9.233, 10.797], [-4.849, 10.151, 12.275], [0.108, 7.104, 12.462], [3.186, 1.98, 12.491], [-3.427, 7.427, 12.73], [0.407, 3.758, 12.96], [-1.739, 10.156, 13.051], [2.816, 5.21, 13.473], [0.472, 1.058, 14.124], [-2.102, 5.354, 14.43], [-0.693, 8.422, 14.997], [0.847, 5.728, 15.192], [2.57, 2.947, 15.264], [-3.5, 10.57, 15.176], [-1.086, 11.904, 15.157], [-0.858, 3.253, 15.989], [-3.385, 7.595, 16.187], [0.446, 1.028, 17.065], [-0.909, 6.182, 17.497], [-2.917, 12.359, 17.624], [1.444, 7.541, 17.498], [1.894, 4.098, 17.66], [-1.346, 9.578, 17.552], [-4.71, 9.852, 18.173], [-0.823, 3.276, 18.916], [-3.408, 7.634, 19.163], [1.612, 1.801, 19.956], [-0.374, 7.902, 19.889], [4.052, 3.137, 20.152], [-2.098, 10.826, 20.089], [1.221, 5.282, 20.038], [-2.062, 5.407, 20.472], [-4.705, 9.835, 21.157], [-0.661, 3.203, 22.317]]}}], "notes_on_the_results": {"notes": ["in cell 1 one or more of the contact's atoms have at least four N neighbours, as in their nitride, which the mixed layer's thickness can miss; the barrier is that of this reacted interface", "in cell 1 the two interfaces together hold much more N than the semiconductor's formula gives, as the search could add and remove atoms; a real contact with less N to draw on could have another barrier", "in its cell the two crystals have mixed, so the interface isn't abrupt: the barrier there is that of the mixed layer found, and not of the contact's own crystal and face, and the interface energy includes the heat of that reaction, as far as this thin cell and short search let it go", "the search could add or remove atoms at the chemical potentials given, as if from a reservoir, and the interface energy includes what that gained; had the two crystals been their only source, with pure elements left over, the same cells would give −0.27 J/m², or less if those elements reacted in turn"]}, "run_times": ["structure search with the learned potential PET-MAD (201 atoms): 749 s on 16 vCPUs (AMD EPYC).", "r²SCAN relaxation in our DFT code (201 atoms): 331 s on 16 vCPUs (AMD EPYC).", "r²SCAN single point in our DFT code (201 atoms): 1,208 s on 16 vCPUs (AMD EPYC)."]}